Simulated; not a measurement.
{"formula": "K2BaBe2F8", "space_group": "R-3m", "property": "effective masses", "method": {"name": "r²SCAN without spin–orbit coupling or phonons, as the bare bands' conductivity masses, averaged over each edge's carriers at 300 K", "program": "The DFT code and BoltzTraP2 26.3.1", "known_error": "We have no test on bands as narrow as its holes', whose masses depend strongly on the functional, and whose real carriers often hop as small polarons, while in our tests the electrons' masses of 12 semiconductors were 8% off HSE06's."}, "notes": ["A carrier's mass is the harmonic mean over directions.", "The distance to the next band is the least at one k-point, among the states within 0.1 eV of the edge.", "Values are capped at 50 mₑ. A heavier mass is only rough, and the interpolation's noise can make it far too light.", "Coordinates of k are in the reciprocal axes of the conventional cell.", "The remaining notes are on the crystal's structure and ground state.", "The gap of a halide in r²SCAN is typically 25 to 35% too narrow, by our tests."], "caution": "Some of these results are doubtful; see the notes after them.", "values": {"electron_mass_mₑ": 0.57, "electron_masses_by_direction_mₑ": {"in the ab plane": 0.51, "along c": 0.78}, "electron_density_of_states_mass_mₑ": 0.58, "effective_density_of_conduction_states_at_300_K_per_cm3": 1.1e+19, "conduction_bottom_at": "Γ", "distance_to_the_next_conduction_band_eV": 1.56, "hole_mass_mₑ": 17, "hole_masses_by_direction_mₑ": {"in the ab plane": 13, "along c": "over 50"}, "hole_density_of_states_mass_mₑ": 24, "effective_density_of_valence_states_at_300_K_per_cm3": 3e+21, "valence_top_at": "near k = (0.31, 0.33, 0.65)", "distance_to_the_next_valence_band_eV": 0.0}, "structure": {"cell": {"a": 5.444, "c": 20.93}, "sites": [["K", "6c", 0, 0, 0.2033], ["Ba", "3a", 0, 0, 0], ["Be", "6c", 0, 0, 0.4079], ["F", "6c", 0, 0, 0.3332], ["F", "18h", 0.1551, 0.8449, 0.568]], "relaxed_in": "r²SCAN", "starting_structure": "a calculated one, made by putting other elements into a structure from the Materials Project or the Crystallography Open Database and relaxing it with the learned potential PET-OMat"}, "ground_state": {"method": "r²SCAN", "program": "dft", "energy_above_hull_meV_per_atom": 0, "magnetic_order": "none"}, "notes_on_the_results": {"notes": ["Holes, whose edge lies at a point near k = (0.31, 0.33, 0.65): 12.9 mₑ in the ab plane and 53 along c, with a harmonic mean of 17.2. Their density-of-states mass, with all bands and valleys, is 24.2 mₑ. At the edge's own wavevector, the next band lies 0.20 eV lower. Among the states within 0.1 eV of the edge, that vertical distance falls to zero.", "HSE06 puts the valence top near k = (0.33, 0.33, 0), so the holes' masses may differ from these."]}, "run_times": {"this_property": ["r²SCAN single point with band energies, 2 runs (13 atoms, 108 k-points): 6 s (bands at 1 k-point) and 14 s (bands at 40 k-points) on 4 vCPUs (AMD EPYC).", "r²SCAN single point with band energies, 4 runs (13 atoms, 108 k-points): from 8 s (bands at 92 k-points) to 13 s (bands at 201 k-points) on 16 vCPUs (AMD EPYC), summing to 39 s.", "BoltzTraP2, band interpolation and Boltzmann transport (13 atoms, 10 bands, 293 irreducible k-points): 6 s on 4 vCPUs (Intel Xeon).", "Together these used 12 vCPU-minutes."]}}